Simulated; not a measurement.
{"formula": "Sr4MoO6", "space_group": "C2/c", "property": "magnetic ground state among collinear orders", "method": {"name": "r²SCAN+U (U = 2.7 eV on Mo)", "program": "dft", "known_error": "On oxides and halides with a U in our tests, it told rightly whether a magnet has a net moment or is an antiferromagnet in 158 of 184, missed measured ordered moments by 0.3 μB on average, and gave an order to 10 of 11 that really have none. Its competing phases and elements may have used one too. Put on one zero, their energies agreed within 0.13 meV per atom in nine of ten, but about one magnetic run in fifty ended in another state."}, "notes": ["The moments are spins alone, and a site's is that within a sphere whose radius is about 0.4 of its atom's shortest bond. That holds only a third to three quarters of a 4d or 5d ion's spin.", "A label such as O3 counts that element's sites, in the structure's order.", "The gap in r²SCAN+U may be too narrow, but a U on Mo or W can also open a gap in a crystal that is really a metal.", "With a U, an order of the d orbitals can distort a crystal far more than it really does."], "caution": "Some of these results are doubtful; see the notes after them.", "values": {"magnetic_order": "antiferromagnetic", "kind_of_order_is_decided_in_this_method": true, "net_moment_μB_per_formula_unit": 0.0, "site_moments_μB": {"Mo": [1.09, -1.09], "O3": [0.04, -0.04]}, "list_of_orders": [{"order": "the ground state's order (spins opposed in all of the Mo–Mo pairs at 5.97 Å, none at 6.01 Å, all at 6.05 Å and all at 6.90 Å)", "energy_meV_per_magnetic_atom": -7.4}, {"order": "spins opposed in all of the Mo–Mo pairs at 5.97 Å, half at 6.01 Å, none at 6.05 Å and half at 6.90 Å", "energy_meV_per_magnetic_atom": -6.3}, {"order": "spins opposed in all of the Mo–Mo pairs at 5.97 Å, all at 6.01 Å, all at 6.05 Å and none at 6.90 Å", "energy_meV_per_magnetic_atom": -5.4}, {"order": "spins opposed in half of the Mo–Mo pairs at 5.97 Å, half at 6.01 Å, half at 6.05 Å and none at 6.90 Å", "energy_meV_per_magnetic_atom": -3.3}, {"order": "parallel spins", "energy_meV_per_magnetic_atom": 0}]}, "structure": {"cell": {"a": 9.763, "b": 9.765, "c": 7.01, "beta": 90.74}, "sites": [["Sr", "4e", 0, 0.1109, 0.25], ["Sr", "4e", 0, 0.745, 0.25], ["Sr", "8f", 0.1823, 0.4289, 0.3886], ["Mo", "4c", 0.25, 0.25, 0], ["O", "8f", 0.0735, 0.3547, 0.0588], ["O", "8f", 0.135, 0.0826, 0.9301], ["O", "8f", 0.2415, 0.3184, 0.7127]], "relaxed_in": "r²SCAN+U (U = 2.7 eV on Mo)", "starting_structure": "a calculated one from the Alexandria database"}, "ground_state": {"method": "r²SCAN+U", "program": "dft", "energy_above_hull_meV_per_atom": 27}, "notes_on_the_results": {"notes": ["By their coarse meshes of k-points, the list's energies can be several meV off.", "The crystal's relaxation began in space group R-3c with 22 atoms in the primitive cell, and didn't keep that symmetry.", "Spins are opposed in all of the Mo–Mo pairs at 5.97 Å and in none at 6.01 Å. The spins form alternating (100) layers, 4.9 Å apart.", "This is the lowest state found from nine collinear starts. The list's distances and energies, per Mo, are from rougher runs with fewer k-points, on the structure relaxed from parallel spins. With the full k-points, and relaxed only where that promised a gain, this state lies 7.4 meV per Mo below parallel spins. Relaxing this order promised next to no gain, so its structure is the one to which the parallel start relaxed. The list leaves out further states, from −2.9 up.", "The electrons with a U may settle in several states, and this is the lowest that a search found in this cell. The orbitals with a U have less symmetry than the starting structure, and the atoms were free to follow. A run that starts from free atoms' orbitals, with high parallel spins, ends instead in a metal. That lies 24 meV per atom above the lowest state that a search of the orbitals finds, with both on a starting guess that a learned potential had relaxed and DFT hadn't."]}}